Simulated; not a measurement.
{"title": "A matched pair for the selective deposition of Mo: MoCl₅, with AcOH as the inhibitor, on Si₃N₄ and on SiO₂", "precursor": "MoCl₅ [molybdenum pentachloride]", "inhibitor": "AcOH [acetic acid]", "co-reactant": "H₂ [hydrogen]", "series": ["Selective deposition: MoCl₅ [molybdenum pentachloride], after AcOH [acetic acid], on two surfaces. The first is each member in turn, and the second is amorphous SiO₂ with 4.1 OH per nm²", "Selective deposition: MoCl₅ [molybdenum pentachloride], after each inhibitor, on two surfaces. The first is amorphous Si₃N₄ with 4.3 NH₂ and 4.3 NH per nm², and the second is amorphous SiO₂ with 4.1 OH per nm²"], "method": "Plane-wave PAW DFT, on periodic slabs. Learned potentials quenched any glass and proposed the poses and paths, and r²SCAN+rVV10 refined the lowest, so it gives the structures, bond lengths and charges. The other functionals' energies are single points on those structures, with hybrids only where the slab has a gap. A lower pose or path may exist, and only a few sorts of first reaction were searched. On a layer those were up to three sorts at what is left of the surface, and one attack on the inhibitor.", "known_errors": "Such calculations failed our test of whether they predict a measured selectivity. A kinetic rule, which we fixed beforehand, turned their energies into a call of growth on one surface, on the other, or with no selectivity. It was right for 22 of 50 published cases (44%), where always saying “no selectivity” is right for 25. Of the 25 selective cases it got 6 and had 3 backwards, and it called 9 of the other 25 selective. Where all the functionals agreed it was right for 19 of 38. On 24 further cases it got 11, as does that same guess. This tests the slabs, the energies and that rule together, and says nothing of any one energy's accuracy. The simpler comparisons of rates that are given here weren't tested themselves, and neither they nor the methods' agreement should be read as a forecast of whether or where a film grows. Each surface is one small, ideal patch, which is taken to stay as it is. A rate is that of the most reactive site that was found, however scarce, so a face with few such sites can seem as reactive as one with many. Steps, grain boundaries, dirt, later reactions, the precursor's decomposition in the gas and the growth of nuclei are left out, so a ratio of first steps' rates isn't a film's selectivity. This method's transition states missed our check against measurements: r²SCAN+rVV10 put 18 of 19, mostly of small molecules on silicon and metals, lower against the gas than experiments do, and was off by 0.38 eV on average (76% of their mean size, or 3.7 decades in a rate at 250 °C), and rev-vdW-DF2 by 0.30 eV (59%). A second check judged r²SCAN+rVV10's mean errors by pass marks that we fixed beforehand. Its measurements are mostly of small molecules, and its desorptions mostly of weakly bound ones, near 200 K. The 55 free-energy barriers to desorption from metals were 22% off, mostly too high, which passes, but is no better than guessing one value for all (rev-vdW-DF2 was 30% off, mostly too low, and misses). Without Au and Ag r²SCAN+rVV10's error is 32%, which would miss. The 31 on bare oxides and graphite were 18% off, which passes (rev-vdW-DF2 was 29% off, and misses). The 20 prefactors of desorption were 1.5 decades off, mostly too high, which only just passes, but is no better than guessing one value for all. The 16 free-energy barriers to a first reaction on metals were 26% off, mostly too low, which misses (rev-vdW-DF2 was 26% off, mostly too low, and misses). The 14 free-energy barriers to a layer's decomposition on metals were 51% off, mostly too high, which misses, and is no better than guessing one value for all (rev-vdW-DF2 was 50% off, and misses). The worst was four times too high, in a perfect layer that left its fragments no free site, and 3 more layers gave no value. The 10 chances that a precursor reacts at a collision were 4.2 decades off, too high in 8, which misses, and is no better than guessing one value for all (rev-vdW-DF2 was 4.0 decades off, too high in 8, and misses). About half of those references are our estimates from the dose that saturates a face, whereas the calculation is for its best site. The 12 chances that H₂ or CH₄ reacts at a collision with a metal were 1.6 decades off, too high in 12, which passes (rev-vdW-DF2 was 1.0 decades off, too high in 10, and passes). The 43 full layers' densities were 27% off, which misses. On metals the outcome was right for 42 of 43 molecules that react on heating, and 18 of 27 that leave whole, which misses. Another 5 of its slowest cases hadn't ended. No rate was checked for a precursor of Mo, Ru or Hf, on a native oxide, or for any precursor on a layer. The Si₃N₄ slab isn't in its lowest form. The values here count from the slab as it was prepared, unless they say otherwise. The SiO₂ slab isn't in its lowest form. The values here count from the slab as it was prepared, unless they say otherwise.", "definitions": "Energies are electronic ones, in eV, with no zero-point term. A binding energy, a top and a reaction energy count from the surface and the molecule apart, and are negative where they lie lower. A reaction's top is its highest saddle, or what stands in for one, and its products may lie higher still. Its barrier is that top above the whole molecule's bound state, as it's given. No barrier was searched between that state and the gas or a path's start, so the desorption barrier is taken as the binding's size. A reaction's values are those of the site where its path was followed, and its product may lie lower at another. A table of the fastest reaction's rates takes each method's own fastest at each temperature. But on a layer each reaction's way in from the gas was followed too, and gives the top where it's the harder step. A layer's loss counts from the intact layer, with any co-reactant apart. It's that of one of the better-held molecules, so a weaker one may go sooner, and the last ones later. A method that has no value for it is given r²SCAN+rVV10's in the fates. Those and the uptakes are a freshly dosed layer's, before any co-reactant. A star marks what is bound to the surface, and ·H a molecule or ligand that has taken up a hydrogen.", "rates": {"about": "Rates are by transition-state theory, from each named method's energies on r²SCAN+rVV10's structures, with a value for each temperature. The spread is the range of the methods' logarithms. rev-vdW-DF2 and optB88-vdW are close kin, so their agreement shows little. Gases are ideal, with their translation, rigid rotation, symmetry number and spin. Calculated vibrations are r²SCAN+rVV10's harmonic ones, of the whole molecule and of the surface's light atoms that it engages. A small imaginary one counts as real, and any under 50 cm⁻¹ is raised to that. Vibrations from the clean face are r²SCAN+rVV10's harmonic ones for the same sort of state without the inhibitor, so they leave out any entropy that crowding takes. Estimated vibrations come from a rule of ours, which turns a gas's rigid motions into soft vibrations and is fitted to calculated ones, so their prefactors are only typical ones. On 919 calculated states, most of them outside that fit, it misses the free energy's thermal part by 12% on average (about 13-fold in a rate at 280 °C), and by far more with bulky ligands, so it's shifted to match a like calculated state where there is one. Every site is taken to cover 0.2 nm², to match the calculated one, to ignore its neighbours and to trap each molecule that strikes it while it's empty. Desorption follows from that by detailed balance. “At once” marks a constant over kT/h, about 10¹³ s⁻¹, where this theory fails and no spread is given. A reaction's rate is how fast an unreacted site is converted for good, if that were its only reaction. A product can fall back until its by-product leaves, or until a further step uses it up, which is assumed to take a second. Only the time that a site spends unreacted is counted, so a rate can exceed that step's. A layer's group that leaves as a molecule counts as lost only once it's in the gas. The rate includes the wait for a molecule, so it can't exceed the collisions, and methods that all reach that limit may still differ on the barrier. Tunnelling, other conformers and a weakly bound molecule's free gliding are left out, so the spread isn't the whole error. These are single steps on an ideal face, and not rates of growth.", "celsius": [250, 400, 550], "pressures_Pa": {"inhibitor": 100, "co-reactant": 100}}, "surfaces": {"Si₃N₄": {"is": "amorphous Si₃N₄ with 4.3 NH₂ and 4.3 NH per nm²", "note": "This is one patch of 1.2 nm² of one glass, whose sites differ from each other and from other patches'. Its top has tetrahedra that share an edge, which may be unusually reactive.", "slab's_band_edges_from_the_vacuum_eV": {"r²SCAN+rVV10": {"highest_filled": -4.53, "lowest_empty": -0.76}, "HSE06-D3(BJ)": {"highest_filled": -5.15, "lowest_empty": -0.75}}}, "SiO₂": {"is": "amorphous SiO₂ with 4.1 OH per nm²", "note": "This is one patch of 1.5 nm² of one glass, whose sites differ from each other and from other patches'. It has strained small rings, and hollows about 5 Å deep.", "slab's_band_edges_from_the_vacuum_eV": {"r²SCAN+rVV10": {"highest_filled": -8.15, "lowest_empty": -1.93}, "HSE06-D3(BJ)": {"highest_filled": -9.09, "lowest_empty": -1.75}}}}, "precursor_on_the_clean_surfaces": {"Si₃N₄": {"doubts": ["Some of these results are doubtful; see the notes after them."], "whole_molecule": {"held_by": "1 bond between its Mo and the face's N and 2 hydrogen bonds between its Cl and the face's H", "shortest_distances_Å": {"its Mo to the face's N": 1.88, "its Cl to the face's H": 2.08}, "its_most_stretched_bond": "Mo–Cl, by 10%", "bader_charge_of_the_bound_molecule_e": -0.68, "binding_energy_eV": {"r²SCAN+rVV10": -2.49, "rev-vdW-DF2": -2.27, "optB88-vdW": -2.47, "HSE06-D3(BJ)": -2.83, "spread": "0.56 eV (22%)"}, "vibrations": "calculated", "desorption": {"log10_prefactor_per_second_at_400_C": 18.3, "log10_rate_constant_per_second": {"r²SCAN+rVV10": [-4.3, 0.8, 3.9], "rev-vdW-DF2": [-2.2, 2.4, 5.2], "optB88-vdW": [-4.1, 0.9, 4.1], "HSE06-D3(BJ)": [-7.5, -1.8, 1.9], "spread": [5.3, 4.2, 3.3]}}}, "fastest_reaction_by_r²SCAN+rVV10_at_400_C": {"equation": "N–H* + MoCl₅ → N–MoCl₄* + HCl", "sort": "exchange of its Cl with the face's N–H", "lengths_at_its_top_Å": {"N–H, parting": 3.25, "Mo–Cl, parting": 3.53, "Mo–N, forming": 1.92}, "vibrations": "calculated", "log10_prefactor_per_second_at_400_C": 12.4, "notes_on_the_results": {"doubts": ["At its path's end the HCl has given its proton to another atom, so its desorption energy includes its forming again."]}}, "other_reactions": [{"equation": "MoCl₅ → MoCl₅*, with new covalent bonds", "r²SCAN+rVV10": {"reaction_energy_eV": -1.59}, "notes_on_the_results": {"doubts": ["At 400 °C its product mostly falls back."]}}], "notes_on_the_results": {"doubts": ["One of the face's protons moved to, or well towards, another atom under the bound molecule. The binding includes that, and no barrier to it was searched for."]}}, "SiO₂": {"cell": "1.45 nm², 101 atoms before the gas, 1×1 k-points and 540 eV", "whole_molecule": {"held_by": "1 bond between its Mo and the face's O and 1 hydrogen bond between its Cl and the face's H", "shortest_distances_Å": {"its Mo to the face's O": 2.28, "its Cl to the face's H": 2.11}, "bader_charge_of_the_bound_molecule_e": -0.04, "binding_energy_eV": {"r²SCAN+rVV10": -1.08, "rev-vdW-DF2": -0.9, "optB88-vdW": -1.18, "HSE06-D3(BJ)": -1.15, "spread": "0.28 eV (26%)"}, "vibrations": "calculated", "desorption": {"log10_prefactor_per_second_at_400_C": 17.6, "log10_rate_constant_per_second": {"r²SCAN+rVV10": [8.3, 10.4, 11.7], "rev-vdW-DF2": [11.7, 12.8], "optB88-vdW": [7.4, 9.7, 11.1], "HSE06-D3(BJ)": [7.6, 9.9, 11.3]}}}, "fastest_reaction_by_r²SCAN+rVV10_at_400_C": {"equation": "O–H* + MoCl₅ → O–MoCl₄* + HCl", "doubts": ["Some of these results are doubtful; see the notes after them."], "sort": "exchange of its Cl with the face's O–H", "lengths_at_its_top_Å": {"O–H, parting": 1.83, "H–Cl, forming": 1.31, "Mo–O, forming": 1.96}, "vibrations": "calculated", "log10_prefactor_per_second_at_400_C": 13.3, "notes_on_the_results": {"doubts": ["Another proposed path, which might be lower, came to nothing in DFT."]}}, "other_reactions": [{"equation": "MoCl₅ → MoCl₄* + Cl*", "no_result": "DFT followed it, but its top, its product or its rate was unsound, so its values are left out. As calculated it wasn't clearly faster than those that are given, though it might be."}]}}, "inhibitor_on_the_clean_surfaces": {"Si₃N₄": {"whole_molecule": {"held_by": "1 hydrogen bond between its H and the face's N and 2 hydrogen bonds between its O and the face's H", "shortest_distances_Å": {"its H to the face's N": 1.56, "its O to the face's H": 1.89}, "its_most_stretched_bond": "O–H, by 8%", "bader_charge_of_the_bound_molecule_e": -0.1, "binding_energy_eV": {"r²SCAN+rVV10": -1.02, "rev-vdW-DF2": -0.93, "optB88-vdW": -1.04, "HSE06-D3(BJ)": -1.05, "ωB97M-V": -0.95, "spread": "0.12 eV (12%)"}, "vibrations": "calculated", "desorption": {"log10_prefactor_per_second_at_400_C": 18.0, "log10_rate_constant_per_second": {"r²SCAN+rVV10": [9.0, 11.1, 12.3], "rev-vdW-DF2": [9.9, 11.7, 12.9], "optB88-vdW": [8.9, 10.9, 12.2], "HSE06-D3(BJ)": [8.8, 10.9, 12.1], "ωB97M-V": [9.8, 11.6, 12.8], "spread": [1.1, 0.8, 0.8]}}}, "fastest_reaction_by_r²SCAN+rVV10_at_400_C": {"equation": "NH₂* + AcOH → OAc* + NH₃", "doubts": ["Some of these results are doubtful; see the notes after them."], "sort": "condensation of its O–H with the face's N–H group", "lengths_at_its_top_Å": {"O–H, parting": 1.55, "H–N, forming": 1.07, "Si–O, forming": 2.17}, "reaction_energy_with_the_by_product_in_the_gas_eV": {"r²SCAN+rVV10": -0.68, "rev-vdW-DF2": -0.58, "optB88-vdW": -0.68, "HSE06-D3(BJ)": -0.63, "ωB97M-V": -0.69, "spread": "0.11 eV (16%)"}, "desorption_barrier_of_the_by_product_eV": {"r²SCAN+rVV10": 0.33, "rev-vdW-DF2": 0.28, "optB88-vdW": 0.34, "HSE06-D3(BJ)": 0.29, "ωB97M-V": 0.34, "spread": "0.06 eV (18%)"}, "vibrations": "calculated and estimated", "log10_prefactor_per_second_at_400_C": 13.3, "notes_on_the_results": {"doubts": ["Its top has no imaginary vibration among the atoms that were moved, so it's very flat, or needs more of the face to move."]}}, "other_reactions": [{"equation": "AcOH → OAc* + H*, by O–H scission, opening one of the face's Si–N bonds", "notes_on_the_results": {"doubts": ["At 400 °C its product mostly falls back."]}}]}, "SiO₂": {"cell": "1.45 nm², 101 atoms before the gas, 1×1 k-points and 540 eV", "whole_molecule": {"held_by": "2 hydrogen bonds between its O and the face's H and 1 hydrogen bond between its H and the face's O", "shortest_distances_Å": {"its O to the face's H": 1.74, "its H to the face's O": 1.82}, "bader_charge_of_the_bound_molecule_e": 0.03, "binding_energy_eV": {"r²SCAN+rVV10": -1.1, "rev-vdW-DF2": -1.05, "optB88-vdW": -1.18, "HSE06-D3(BJ)": -1.12, "ωB97M-V": -1.06, "spread": "0.13 eV (12%)"}, "vibrations": "calculated", "desorption": {"log10_prefactor_per_second_at_400_C": 17.6, "log10_rate_constant_per_second": {"r²SCAN+rVV10": [8.2, 10.3, 11.6], "rev-vdW-DF2": [8.7, 10.7, 11.9], "optB88-vdW": [7.4, 9.7, 11.1], "HSE06-D3(BJ)": [8.0, 10.2, 11.5], "ωB97M-V": [8.6, 10.6, 11.8], "spread": [1.3, 1.0, 0.8]}}}, "fastest_reaction_by_r²SCAN+rVV10_at_400_C": {"equation": "OH* + AcOH → OAc* + H₂O", "sort": "condensation of its O–H with the face's O–H group", "lengths_at_its_top_Å": {"O–H, parting": 1.17, "Si–O, parting": 1.78, "H–O, forming": 1.22, "Si–O, forming": 1.84}, "reaction_energy_with_the_by_product_in_the_gas_eV": {"r²SCAN+rVV10": 0.02, "rev-vdW-DF2": 0.08, "optB88-vdW": -0.01, "HSE06-D3(BJ)": 0.03, "ωB97M-V": -0.02, "spread": "0.10 eV"}, "the_same_with_the_product_settled_to_a_lower_form_which_the_rates_do_not_use_eV": {"r²SCAN+rVV10": -0.14, "rev-vdW-DF2": -0.14, "optB88-vdW": -0.2, "HSE06-D3(BJ)": -0.17, "ωB97M-V": -0.16, "spread": "0.06 eV (43%)"}, "desorption_barrier_of_the_by_product_eV": {"r²SCAN+rVV10": 0.55, "rev-vdW-DF2": 0.53, "optB88-vdW": 0.59, "HSE06-D3(BJ)": 0.54, "ωB97M-V": 0.48, "spread": "0.11 eV (20%)"}, "vibrations": "calculated", "log10_prefactor_per_second_at_400_C": 12.3}, "other_reactions": [{"equation": "AcOH → OAc* + H*, by O–H scission, opening one of the face's Si–O bonds", "doubts": ["Its top is the highest structure on the lowest way through all that DFT's search calculated, and may be no true saddle.", "Some of these results are doubtful; see the notes after them."], "notes_on_the_results": {"doubts": ["At 400 °C its product mostly falls back.", "Its top has no imaginary vibration among the atoms that were moved, so it's very flat, or needs more of the face to move."]}}]}}, "inhibitor_layers": {"Si₃N₄": {"form": "a layer of C₂H₃O₂ from AcOH, held by O–Si bonds, in place of some of the face's NH₂ (AcOH + NH₂* → C₂H₃O₂* + NH₃)", "molecules_in_the_cell": 5, "molecules_per_nm2": 4.3, "height_Å": 2.9, "bonds_to_the_face": {"O–Si": {"for_each_molecule": 1.0, "mean_Å": 1.67}}, "hydrogen_bonds": {"the face's N–H to its O": {"for_each_molecule": 0.6, "mean_Å": 2.16}}, "share_of_the_face_hidden_from_above": 0.73, "widest_opening_from_above_Å": 3.4, "widest_opening_with_one_missing_Å": 3.4, "face's_protons_left_in_the_cell": {"N–H": 5}, "energy_of_adding_the_first_eV": {"r²SCAN+rVV10": -0.74, "rev-vdW-DF2": -0.68, "optB88-vdW": -0.79, "HSE06-D3(BJ)": -0.7, "ωB97M-V": -0.77, "spread": "0.11 eV (15%)"}, "loss_by_heat": {"equation": "C₂H₃O₂* + H* → AcOH", "doubts": ["Some of these results are doubtful; see the notes after them."], "note": "In r²SCAN+rVV10 its top is crossed far faster than this, and the rate is set by the escape of what leaves.", "reaction_energy_with_the_by_product_adsorbed_eV": {"r²SCAN+rVV10": 1.95, "rev-vdW-DF2": 1.85, "optB88-vdW": 1.94, "HSE06-D3(BJ)": 1.97, "ωB97M-V": 2.05, "spread": "0.20 eV (10%)"}, "reaction_energy_with_the_by_product_in_the_gas_eV": {"r²SCAN+rVV10": 4.13, "rev-vdW-DF2": 3.84, "optB88-vdW": 4.05, "HSE06-D3(BJ)": 4.16, "ωB97M-V": 4.24, "spread": "0.40 eV (10%)"}, "vibrations": "calculated", "log10_rate_per_molecule_per_second": {"r²SCAN+rVV10": [-20.9, -12.2, -6.8], "rev-vdW-DF2": [-18.1, -10.1, -5.0], "optB88-vdW": [-20.1, -11.7, -6.3], "HSE06-D3(BJ)": [-21.1, -12.4, -7.0], "ωB97M-V": [-21.9, -13.1, -7.5], "spread": [3.8, 3.0]}, "notes_on_the_results": {"doubts": ["One of its bonds parts where no saddle was located, so its saddle is that of another stage.", "Its saddle is very loose, or another motion's.", "The layer is crowded, in that its weakest molecule gains 0.3 eV less than a lone one in r²SCAN+rVV10. Any one molecule's loss can relieve that, so a fast loss may only thin the layer."]}}, "loss_by_H₂": {"equation": "C₂H₃O₂* + H₂ → AcOH + H*", "doubts": ["Some of these results are doubtful; see the notes after them."], "reaction_energy_with_the_by_product_in_the_gas_eV": {"r²SCAN+rVV10": 1.1, "rev-vdW-DF2": 0.97, "optB88-vdW": 1.14, "ωB97M-V": 1.13}, "vibrations": "calculated", "log10_rate_per_molecule_per_second": {"r²SCAN+rVV10": [-16.2, -12.0, -9.4], "rev-vdW-DF2": [-15.8, -11.7, -9.1], "optB88-vdW": [-16.5, -12.2, -9.5], "HSE06-D3(BJ)": [-16.4, -12.1, -9.4], "ωB97M-V": [-18.3, -13.7, -10.7], "spread": [2.0]}, "notes_on_the_results": {"doubts": ["The layer is crowded, in that its weakest molecule gains 0.3 eV less than a lone one in r²SCAN+rVV10. Any one molecule's loss can relieve that, so a fast loss may only thin the layer."]}}}, "SiO₂": {"form": "a layer of C₂H₃O₂ from AcOH, held by O–Si bonds, in place of some of the face's OH (AcOH + OH* → C₂H₃O₂* + H₂O)", "molecules_in_the_cell": 5, "molecules_per_nm2": 3.4, "height_Å": 2.2, "bonds_to_the_face": {"O–Si": {"for_each_molecule": 1.0, "mean_Å": 1.65}}, "hydrogen_bonds": {"the face's O–H to its O": {"for_each_molecule": 0.2, "mean_Å": 1.73}}, "share_of_the_face_hidden_from_above": 0.6, "widest_opening_from_above_Å": 4.5, "widest_opening_with_one_missing_Å": 7.0, "face's_protons_left_in_the_cell": {"O–H": 1}, "energy_of_adding_the_first_eV": {"r²SCAN+rVV10": -0.14, "rev-vdW-DF2": -0.14, "optB88-vdW": -0.2, "HSE06-D3(BJ)": -0.17, "ωB97M-V": -0.16, "spread": "0.06 eV (43%)"}, "loss_by_heat": {"equation": "C₂H₃O₂* + H* → AcOH", "doubts": ["Some of these results are doubtful; see the notes after them."], "reaction_energy_with_the_by_product_in_the_gas_eV": {"r²SCAN+rVV10": 1.58, "rev-vdW-DF2": 1.35, "optB88-vdW": 1.54, "HSE06-D3(BJ)": 1.57}, "vibrations": "calculated", "log10_rate_per_molecule_per_second": {"r²SCAN+rVV10": [3.3, 5.9, 7.3], "rev-vdW-DF2": [4.8, 6.9, 8.1], "optB88-vdW": [3.9, 6.5, 7.9], "HSE06-D3(BJ)": [2.8, 5.3, 6.8], "ωB97M-V": [3.3, 5.8, 7.3], "spread": [2.0, 1.3]}, "notes_on_the_results": {"doubts": ["The step C₂H₃O₂* + H* → AcOH uses up a cell's 1 remaining acidic H, so by itself it can take at most 1 of its 5 molecules, and only thins the layer.", "The layer is crowded, in that its weakest molecule gains 0.3 eV less than a lone one in r²SCAN+rVV10. Any one molecule's loss can relieve that, so a fast loss may only thin the layer."]}}, "loss_by_H₂": {"equation": "C₂H₃O₂* + H₂ → AcOH + H*", "doubts": ["Some of these results are doubtful; see the notes after them."], "reaction_energy_with_the_by_product_in_the_gas_eV": {"r²SCAN+rVV10": 1.15, "rev-vdW-DF2": 1.04, "optB88-vdW": 1.22, "HSE06-D3(BJ)": 1.04, "ωB97M-V": 1.14, "spread": "0.18 eV (16%)"}, "vibrations": "calculated", "log10_rate_per_molecule_per_second": {"r²SCAN+rVV10": [-12.8, -9.3, -7.0], "rev-vdW-DF2": [-12.8, -9.2, -7.0], "optB88-vdW": [-13.4, -9.7, -7.4], "HSE06-D3(BJ)": [-13.0, -9.4, -7.1], "ωB97M-V": [-14.5, -10.6, -8.1], "spread": [1.7, 1.4, 1.1]}, "notes_on_the_results": {"doubts": ["The layer is crowded, in that its weakest molecule gains 0.3 eV less than a lone one in r²SCAN+rVV10. Any one molecule's loss can relieve that, so a fast loss may only thin the layer."]}}}}, "precursor_on_a_full_layer": {"Si₃N₄": {"not_searched": ["The clean face's reaction MoCl₅ → MoCl₅*, with new covalent bonds wasn't searched here."], "whole_molecule": {"held_by": "bonding of its Mo to an inhibitor's O", "shortest_distances_Å": {"its Mo to an inhibitor's O": 2.23}, "bader_charge_of_the_bound_molecule_e": -0.08, "binding_energy_eV": {"r²SCAN+rVV10": -0.86, "rev-vdW-DF2": -0.73, "optB88-vdW": -0.89, "HSE06-D3(BJ)": -0.87, "spread": "0.16 eV (19%)"}, "vibrations": "estimated", "desorption": {"log10_prefactor_per_second_at_400_C": 19.1, "log10_rate_constant_per_second": {"r²SCAN+rVV10": [11.2, 13.0, "at once"], "rev-vdW-DF2": [12.5, "at once", "at once"], "optB88-vdW": [10.9, 12.7, "at once"], "HSE06-D3(BJ)": [11.1, 12.9, "at once"], "spread": [null, null]}}}, "other_reactions": [{"equation": "[C₂H₃O₂]* + MoCl₅ → Cl* + [C₂H₃O₂]MoCl₄, where the inhibitor's group is in square brackets", "doubts": ["Some of these results are doubtful; see the notes after them."], "r²SCAN+rVV10": {"reaction_energy_with_the_by_product_in_the_gas_eV": -0.04}, "notes_on_the_results": {"doubts": ["Its saddle wasn't followed down to the reactants and the products.", "Other bonds changed too, or an inhibitor was pushed up, and the energies include that."]}}]}, "SiO₂": {"note": "These take the layer as given, though r²SCAN+rVV10 doesn't show it to stay at 250 or 400 or 550 °C.", "cell": "1.45 nm², with 126 atoms in the slab and its layer, 1×1 k-points and a cutoff of 540 eV", "not_searched": ["The clean face's reaction MoCl₅ → MoCl₄* + Cl* wasn't searched here."], "whole_molecule": {"held_by": "bonding of its Mo to an inhibitor's O", "shortest_distances_Å": {"its Mo to an inhibitor's O": 2.13}, "height_of_its_Mo_above_the_undisturbed_layer's_highest_heavy_atom_Å": 0.5, "bader_charge_of_the_bound_molecule_e": -0.12, "binding_energy_eV": {"r²SCAN+rVV10": -1.18, "rev-vdW-DF2": -0.99, "optB88-vdW": -1.22, "HSE06-D3(BJ)": -1.16, "spread": "0.23 eV (19%)"}, "vibrations": "estimated", "desorption": {"log10_prefactor_per_second_at_400_C": 17.6, "log10_rate_constant_per_second": {"r²SCAN+rVV10": [6.7, 9.2, 10.7], "rev-vdW-DF2": [8.5, 10.6, 11.8], "optB88-vdW": [6.4, 8.9, 10.5], "HSE06-D3(BJ)": [6.9, 9.3, 10.8], "spread": [2.1, 1.7, 1.3]}}}, "other_reactions": [{"equation": "O–H* + MoCl₅ → O–MoCl₄* + HCl", "r²SCAN+rVV10": {"reaction_energy_with_the_by_product_in_the_gas_eV": 0.45}}]}}, "precursor_on_a_layer_with_one_molecule_missing": {"Si₃N₄": {"not_searched": ["The clean face's reaction MoCl₅ → MoCl₅*, with new covalent bonds wasn't searched here."], "whole_molecule": {"held_by": "bonding of its Mo to an inhibitor's O and hydrogen bonding of its Cl to the face's H", "shortest_distances_Å": {"its Cl to the face's H": 2.49, "its Mo to an inhibitor's O": 2.12}, "height_of_its_Mo_above_the_undisturbed_layer's_highest_heavy_atom_Å": 0.5, "bader_charge_of_the_bound_molecule_e": -0.15, "binding_energy_eV": {"r²SCAN+rVV10": -1.32, "rev-vdW-DF2": -1.14, "optB88-vdW": -1.4, "HSE06-D3(BJ)": -1.32, "spread": "0.26 eV (20%)"}, "vibrations": "estimated", "desorption": {"log10_prefactor_per_second_at_400_C": 19.1, "log10_rate_constant_per_second": {"r²SCAN+rVV10": [6.8, 9.6, 11.3], "rev-vdW-DF2": [8.5, 10.9, 12.4], "optB88-vdW": [6.0, 8.9, 10.8], "HSE06-D3(BJ)": [6.8, 9.6, 11.3], "spread": [2.0]}}}, "other_reactions": [{"equation": "[C₂H₃O₂]* + MoCl₅ → Cl* + [C₂H₃O₂]MoCl₄, where the inhibitor's group is in square brackets", "r²SCAN+rVV10": {"reaction_energy_with_the_by_product_in_the_gas_eV": -0.12}}]}, "SiO₂": {"note": "These take the layer as given, though r²SCAN+rVV10 doesn't show it to stay at 250 or 400 or 550 °C.", "cell": "1.45 nm², with 121 atoms in the slab and its layer, 1×1 k-points and a cutoff of 540 eV", "not_searched": ["The clean face's reaction MoCl₅ → MoCl₄* + Cl* wasn't searched here."], "whole_molecule": {"held_by": "bonding of its Mo to an inhibitor's O", "shortest_distances_Å": {"its Mo to an inhibitor's O": 2.14}, "height_of_its_Mo_above_the_undisturbed_layer's_highest_heavy_atom_Å": 0.5, "bader_charge_of_the_bound_molecule_e": -0.11, "binding_energy_eV": {"r²SCAN+rVV10": -1.14, "optB88-vdW": -1.15, "HSE06-D3(BJ)": -1.1}, "vibrations": "estimated", "desorption": {"log10_prefactor_per_second_at_400_C": 17.7, "log10_rate_constant_per_second": {"r²SCAN+rVV10": [6.8, 9.3, 10.8], "rev-vdW-DF2": [8.7, 10.8, 12.0], "optB88-vdW": [6.8, 9.2, 10.8], "HSE06-D3(BJ)": [7.2, 9.6, 11.1], "spread": [1.9, 1.2]}}}, "fastest_reaction_by_r²SCAN+rVV10_at_400_C": {"equation": "O–H* + MoCl₅ → O–MoCl₄* + HCl", "sort": "exchange of its Cl with the face's O–H", "lengths_at_its_top_Å": {"O–H, parting": 1.38, "H–Cl, forming": 1.45, "Mo–O, forming": 2.04}, "reaction_energy_with_the_by_product_in_the_gas_eV": {"r²SCAN+rVV10": -0.22, "rev-vdW-DF2": -0.12, "optB88-vdW": -0.33, "HSE06-D3(BJ)": -0.41, "spread": "0.29 eV (132%)"}, "desorption_barrier_of_the_by_product_eV": {"r²SCAN+rVV10": 0.2, "rev-vdW-DF2": 0.21, "optB88-vdW": 0.27, "HSE06-D3(BJ)": 0.22, "spread": "0.07 eV (35%)"}, "vibrations": "calculated and from the clean face and estimated", "log10_prefactor_per_second_at_400_C": 13.2}, "other_reactions": [{"equation": "[C₂H₃O₂]* + MoCl₅ → Cl* + [C₂H₃O₂]MoCl₄, where the inhibitor's group is in square brackets", "doubts": ["Some of these results are doubtful; see the notes after them."], "r²SCAN+rVV10": {"reaction_energy_with_the_by_product_in_the_gas_eV": -0.09}, "notes_on_the_results": {"doubts": ["Its saddle wasn't followed down to the reactants and the products.", "Its saddle is so flat that the precursor's and the reacting atoms' vibrations show no unstable mode, so it may be only a shoulder."]}}]}}, "comparison": {"about": "These are calculated steps on ideal slabs, and no forecast of whether or where a film grows, even where the methods agree. A rule that we built on such steps called 22 of 50 published cases of selective deposition rightly (44%), where always saying “no selectivity” gets 25. What follows comes from the same states as the rates above. The precursor's uptake is how often an empty site gains it for at least a second. Where the bound molecule stays that long, every collision is assumed to count, less any that a calculated saddle before that state turns back. Otherwise it's the collisions times the chance of its likeliest reaction that leaves its central atom there. It has a range where a product can fall back or carry that atom off, or where the whole molecule, if it ignored its neighbours, would fill most sites but leaves within a second, as the further step that uses that state up takes a second or no time. Where r²SCAN+rVV10 has a by-product leave within that second, its calculated exit is the further step, and gives no range. By our own criterion the inhibitor stays where a lone molecule takes the layer's form within 100 s at 100 Pa, and then can't return to the gas within a second. A form that loses an H to a metal, or an acidic one to a bare metallic nitride's N or a metal's adsorbed O (whose hop to the metal is assumed), stays instead unless it's over 0.2 eV uphill in free energy, with that H adsorbed or gone as H₂ at 0.1 Pa, and always where we lack the H's energy. The layer is then taken to be complete, unless heat removes one of its molecules, or takes one over the top of a scission on a metal (other than a β hydrogen's), within a second, which may only thin it, and the precursor then has no rate. Nor has it where a form that wouldn't last crosses such a top, or loses one of two fragments other than H, sooner than it returns to the gas. Otherwise, where no form stays the surface is taken to be clean, though a few molecules may still break there, and where only another form does, whose layer wasn't calculated, the precursor has no rate. A layer is full by our own cut-off on what a further molecule gains, and a missing molecule's site is as it was before the inhibitor came. Further bonds, cross-links and reactions of a molecule's leftover ligands are left out, and only a few sorts of loss were searched. A form that has given off a by-product is assumed not to return, though on a hydroxylated oxide it might, by taking a neighbouring OH's proton.", "the_inhibitor's_fate": {"Si₃N₄": {"r²SCAN+rVV10": ["stays", "stays", "stays"], "rev-vdW-DF2": ["stays", "stays", "stays"], "optB88-vdW": ["stays", "stays", "stays"], "HSE06-D3(BJ)": ["stays", "stays", "stays"], "ωB97M-V": ["stays", "stays", "stays"]}, "SiO₂": {"r²SCAN+rVV10": ["is thinned by heat", "is thinned by heat", "is thinned by heat"], "rev-vdW-DF2": ["is thinned by heat", "is thinned by heat", "is thinned by heat"], "optB88-vdW": ["is thinned by heat", "is thinned by heat", "is thinned by heat"], "HSE06-D3(BJ)": ["is thinned by heat", "is thinned by heat", "is thinned by heat"], "ωB97M-V": ["is thinned by heat", "is thinned by heat", "is thinned by heat"]}}, "log10_of_the_precursor's_uptake_on_Si₃N₄_over_that_on_SiO₂": {"without the inhibitor": {"r²SCAN+rVV10": [1.7, 1.7], "rev-vdW-DF2": ["1.5 to 2.5"], "optB88-vdW": [0.0, 0.4, 0.5], "HSE06-D3(BJ)": [0.3, 1.1]}}, "at_400_C": {"the inhibitor": "By r²SCAN+rVV10, on Si₃N₄ the inhibitor stays, and on SiO₂ it is thinned by heat. On SiO₂ heat removes a better-held molecule of the layer in about 10^-6 s (C₂H₃O₂* + H* → AcOH, +1.6 eV), but that uses up the acidic H, and so only thins it. What that leaves can differ from the calculated gap.", "without the inhibitor": "By r²SCAN+rVV10, on Si₃N₄ the precursor is taken up by reacting (N–H* + MoCl₅ → N–MoCl₄* + HCl), at about 10^4 s⁻¹. On Si₃N₄ that uptake is an empty site's, but most sites hold the whole molecule, and so react at about 10^2 s⁻¹. On SiO₂ the precursor is taken up by reacting (O–H* + MoCl₅ → O–MoCl₄* + HCl), at about 10^2 s⁻¹. On SiO₂ that reaction may have an easier way than the one that is given, so the rate may be too low. Its calculated uptake is at least tenfold faster on Si₃N₄ by r²SCAN+rVV10, rev-vdW-DF2 and HSE06-D3(BJ), but within tenfold on the two by optB88-vdW. It's over 1 s⁻¹ on both by all 4 methods."}}}